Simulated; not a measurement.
{"formula": "AlSiO3(OH)", "space_group": "P2_1/c", "property": "relaxed structure and formation energy", "method": {"name": "r²SCAN", "program": "dft", "known_error": "On oxides and halides in our tests, it missed measured formation enthalpies by 0.07 eV per atom and volumes by 1% on average. Its competing phases and elements may have used any of our builds. Put on one zero, their energies agreed within 0.13 meV per atom in nine of ten, but about one magnetic run in fifty ended in another state."}, "notes": ["The hull is built from a list of measured and predicted phases of these elements, in the same method. Most of those were relaxed by a learned potential and then loosely by DFT, which in a few left the potential's cell as it was.", "A label such as O1 counts that element's sites, in the structure's order.", "The measured crystal that matches it was made under high pressure, and may be only metastable at normal pressure.", "Our list of phases has no other structure of this formula, so none was compared.", "The gap in r²SCAN is typically 20 to 30% too narrow, by our tests."], "values": {"formation_energy_eV_per_atom": -2.659, "energy_above_hull_meV_per_atom": 63, "cohesive_energy_eV_per_atom": 5.8, "band_gap_eV": 6.9, "gap_is_direct": true, "least_direct_gap_eV": 6.9, "density_g_per_cm3": 3.7, "volume_Å3_per_atom": 7.7, "magnetic_order": "none", "dimensions_of_bonding": 3, "is_polar": false, "nearest_neighbours_Å": {"H–O": 1.0, "Si–O": 1.72, "Al–O": 1.87}, "neighbours": {"Al": "6 O at 1.87 to 1.95 Å [AlO₆ octahedron, angles 78 to 97°]", "H": "1 O at 1.00 Å, facing 1 O at 1.60 Å (O–H···O 158°)", "Si": "6 O (5 at 1.72 to 1.78 and 1 at 2.16 Å) [SiO₆ octahedron, uneven bonds, angles 79 to 98°]", "O1": "1 H at 1.00 Å, 2 Al at 1.88 and 1.95 Å and 1 Si at 2.16 Å", "O2": "1 H at 1.60 Å (bonded to another atom), 1 Si at 1.72 Å and 2 Al at 1.89 and 1.91 Å", "O3": "2 Si at 1.73 and 1.78 Å and 1 Al at 1.87 Å", "O4": "2 Si at 1.73 and 1.77 Å and 1 Al at 1.90 Å"}, "shortest_distances_of_other_pairs_Å": {"Si–Si": 2.68, "Al–Si": 2.73, "Al–Al": 2.88}, "lowest_mixture_of_other_formulas": [{"formula": "AlO(OH)", "space_group": "Pnma", "share_of_atoms": 0.571, "formation_energy_eV_per_atom": -2.498, "structure_is_from": "the Materials Project"}, {"formula": "SiO2", "space_group": "P3_221", "share_of_atoms": 0.429, "formation_energy_eV_per_atom": -3.021, "structure_is_from": "the Materials Project"}], "energy_above_that_mixture_meV_per_atom": 63}, "measured": ["Measured at an unlisted temperature: a = 6.953 Å, b = 4.335 Å, c = 9.215 Å and β = 129.91° (Schmidt et al., American Mineralogist 83, 881, 1998; COD 9001966). That crystal was made under high pressure. The relaxed volume is 1.1% larger. In the measured cell, the relaxed fractional coordinates put every atom but H within 0.05 Å of its measured place, and every H within 0.23 Å. A measured place of H is often rough, above all where it was found with X-rays, which hardly see H and put it too near the atom that it is bonded to.", "Measured: density 3.84 g/cm³ (phase Egg)."], "structure": {"cell": {"a": 7.002, "b": 4.373, "c": 9.185, "beta": 129.99}, "sites": [["Al", "4e", 0.1397, 0.029, 0.4353], ["H", "4e", 0.1373, 0.5359, 0.6878], ["Si", "4e", 0.4076, 0.0265, 0.8199], ["O", "4e", 0.1307, 0.7037, 0.7592], ["O", "4e", 0.1376, 0.1945, 0.6243], ["O", "4e", 0.3734, 0.1886, 0.9796], ["O", "4e", 0.3938, 0.7007, 0.1535]], "relaxed_in": "r²SCAN", "before_relaxation": {"source": "a measured one from the Crystallography Open Database", "space_group": "P2_1/c", "cell": {"a": 6.953, "b": 4.335, "c": 9.215, "beta": 129.91}, "sites": [["Al", "4e", 0.1438, 0.0241, 0.4354], ["H", "4e", 0.126, 0.553, 0.704], ["Si", "4e", 0.4034, 0.0171, 0.8195], ["O", "4e", 0.1314, 0.7146, 0.7602], ["O", "4e", 0.1323, 0.2007, 0.62], ["O", "4e", 0.3717, 0.1937, 0.9774], ["O", "4e", 0.3913, 0.7023, 0.1513]]}}, "notes_on_the_results": {"notes": ["DFT reaches this structure both by itself and after a learned potential has taken the relaxation's first steps. No distortion of lower symmetry was looked for, except any that an order of spins or orbitals brings, so the crystal may be unstable against one.", "Through its 6 O, Al shares edges with 1 Al and 2 Si, and corners with 2 Al (Al–O–Al 126°) and 4 Si. Through its 6 O, Si shares edges with 2 Al and 1 Si, and corners with 4 Al and 2 Si (Si–O–Si 132°).", "The formation energy is relative to fcc Al, H₂ molecules, diamond Si and O₂ molecules.", "The relaxed crystal is itself among the listed phases, one from the Materials Project, and the Materials Project or the COD lists a sample in its space group.", "No moments survive from a start with parallel spins.", "The band gap is direct, at Γ."]}, "run_times": {"relaxation_and_ground_state": ["The learned potential PET-MAD, first guess at the structure, which DFT may not use (28 atoms): 14 s on 4 vCPUs (Intel Xeon).", "r²SCAN single point, 3 runs (28 atoms): from 8 s to 11 s (both of those: 48 k-points, spin-polarised) on 16 vCPUs, summing to 28 s.", "r²SCAN relaxation, 2 runs (28 atoms, 7 steps): 9 s (48 k-points) and 10 s (32 k-points) on 16 vCPUs (AMD EPYC).", "r²SCAN single point with band energies (28 atoms, 48 k-points, bands at 113 k-points): 10 s on 16 vCPUs (AMD EPYC).", "r²SCAN single point with band energies (28 atoms, 48 k-points, bands at 5 k-points): 8 s on 4 vCPUs (AMD EPYC).", "Together these used 17 vCPU-minutes."]}}